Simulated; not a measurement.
{"formula": "GaSe", "space_group": "C2/m", "property": "point defect", "of": {"defect": "Se vacancy", "site": ["Se", "4i", 0.3423, 0, 0.9418]}, "method": {"name": "DD-RSH-CAM supercell at one k-point, with the atoms held where r²SCAN+rVV10 left them after a search in PBEsol, and corrected for its size", "program": "VASP 6.6.1, with our DFT code for the band gap and the permittivities, and pydefect 0.10.1 for the correction", "known_error": "Seven anion vacancies' levels were 0.2 eV from measured ones on average."}, "notes": ["Charges from +2 to −4 were calculated, in a supercell of 48 atoms whose images lie 10.0 Å apart. There, at one mean-value k-point, away from Γ, VASP relaxed 24 defect structures with PBEsol, and then, with r²SCAN+rVV10, the best at each charge that the defect held. A relaxation stops, often at its first step in the second functional, once it is predicted to gain under 4 meV more in the first or 8 meV in the second, and that gain is counted. One that runs out of steps may have up to 50 meV left. The size correction (after Kumagai and Oba) uses a static permittivity of 6.2 to 11.2 by axis. Of three sites it is on the one that is lowest at a charge of 0, by 0.07 and 0.19 eV in PBEsol. Its other charges were started only there, and on another site its levels may differ.", "The remaining notes are on the crystal's structure and ground state.", "The gap in r²SCAN+rVV10 is typically 20 to 30% too narrow, by our tests."], "caution": "Some of these results are doubtful; see the notes after them.", "values": {"host_band_gap_eV": 2.52, "stable_charges": [2, 0, -1, -2], "further_charges_may_be_stable": true, "transition_levels": [{"charges": "+2/0", "above_valence_band_eV": 0.45, "below_conduction_band_eV": 2.07}, {"charges": "0/-1", "above_valence_band_eV": 1.93, "below_conduction_band_eV": 0.59}, {"charges": "-1/-2", "above_valence_band_eV": 2.17, "below_conduction_band_eV": 0.34}]}, "structure": {"cell": {"a": 16.601, "b": 3.757, "c": 9.818, "beta": 104.74}, "sites": [["Ga", "4i", 0.0665, 0, 0.0876], ["Ga", "4i", 0.2539, 0, 0.699], ["Ga", "4i", 0.3623, 0, 0.5754], ["Se", "4i", 0.0441, 0, 0.3296], ["Se", "4i", 0.3438, 0, 0.3202], ["Se", "4i", 0.3423, 0, 0.9418]], "relaxed_in": "r²SCAN+rVV10", "starting_structure": "a calculated one from the Alexandria database"}, "ground_state": {"method": "r²SCAN+rVV10", "program": "our DFT code", "energy_above_hull_meV_per_atom": 17, "magnetic_order": "none"}, "notes_on_the_results": {"notes": ["VASP then ran DD-RSH-CAM on six of the defect's structures and on the perfect cell, with the atoms held. Those are the states that were stable in r²SCAN or might become so, and the hybrid hasn't tested any other charge. The valence-band top is the perfect cell's highest level, moved by r²SCAN's step from its k-point to the true top, and the gap of 2.5 eV is DD-RSH-CAM's by our DFT code. DD-RSH-CAM's share of exact exchange falls from 100% at short range to 14% at long range, which is the inverse of the crystal's electronic permittivity, and is half way between at 0.4 Å.", "As the Fermi level rises through the gap, the defect's charge seems to go from +2 to 0, then −1, then −2. (+2/0) lies 0.45 eV above the valence-band top and 2.07 eV below the conduction-band bottom. It takes more than one electron at once (negative U), and there the charge +1 lies 0.13 eV higher. (0/−1) lies 1.93 eV above the valence-band top and 0.59 eV below the conduction-band bottom. (−1/−2) lies 2.17 eV above the valence-band top and 0.34 eV below the conduction-band bottom.", "Counting from the valence-band top, the study from r²SCAN+rVV10's energies, in HSE06's gap of 2.2 eV, has (+2/0) at 0.09 eV; (0/−1) at 1.50 eV; (−1/−2) at 1.76 eV. That puts (+2/0) 2.07 eV, (0/−1) 0.65 eV and (−1/−2) 0.40 eV below HSE06's conduction-band bottom.", "At a charge of 0, its 3 nearest Ga (at first 2.47 Å away) move about 0.25 Å inwards. At a charge of −1, with one unpaired electron and 45% of the atoms' spin on two Ga, its 3 nearest Ga (at first 2.47 Å away) move by 0.3 to 0.5 Å inwards. At a charge of −2, its 3 nearest Ga (at first 2.47 Å away) move by 0.3 to 0.7 Å inwards. At a charge of +2, its 3 nearest Ga (at first 2.47 Å away) move about 0.45 Å outwards.", "The study in r²SCAN has these doubts, which the hybrid hasn't tested. A separate search, for the crystal's doping limits, found this defect lower, with a formation energy at the valence-band top of 1.23 eV at a charge of +2 and 4.69 eV at −2, though perhaps on another site. So a stable charge or a level may be missing or wrong here.", "The remaining notes are on the crystal's structure and ground state.", "The crystal lies 17 meV per atom above another structure of this formula, a measured one (COD 2105478) in space group P-6m2."]}, "run_times": {"this_property": ["Our DFT code, r²SCAN DFPT permittivity and Born charges with their ground state (12 atoms, 60 k-points, further k-points of its own for the field's response): 51 s on 16 vCPUs (AMD EPYC).", "Our DFT code, RPA@r²SCAN dielectric matrix at one q-point with its ground state (12 atoms, 3 k-points, 1,235 empty bands, 150 eV screening cutoff): 38 s on 16 vCPUs (Intel Xeon).", "Our DFT code, DD-RSH-CAM single point (12 atoms, 36 k-points): 1.7 min on 16 vCPUs (Intel Xeon).", "Our DFT code, DD-RSH-CAM's screened stand-in single point with band energies (12 atoms, 36 k-points, bands at 3 k-points): 2.3 min on 16 vCPUs (Intel Xeon).", "Our DFT code, r²SCAN single point, 2 runs (12 atoms): 20 s (36 k-points) and 36 s (144 k-points) on 4 vCPUs (AMD EPYC).", "Our DFT code, r²SCAN single point with band energies (12 atoms, 36 k-points, bands at 61 k-points): 8 s on 16 vCPUs (AMD EPYC).", "Our DFT code, r²SCAN single point with band energies (12 atoms, 36 k-points, bands at 5 k-points): 16 s on 4 vCPUs (AMD EPYC).", "Our DFT code, HSE06 single point with band energies (12 atoms, 36 k-points, bands at 3 k-points): 1.9 min on 16 vCPUs (Intel Xeon).", "Our DFT code, r²SCAN single point with band energies (12 atoms, 60 k-points, bands at 4 k-points): 12 s on 4 vCPUs (Intel Xeon).", "Our DFT code, r²SCAN DFPT Γ-point phonons, permittivity and Born charges with their ground state (12 atoms, 60 k-points, further k-points of its own for the field's response): 95 s on 16 vCPUs (Intel Xeon).", "pydefect, finite-size charge corrections, 30 runs: 2 to 3 s each on 4 vCPUs, summing to 68 s.", "Its runs, timed or not, include those on the perfect crystal, and the semilocal search for the defect's structures."]}}